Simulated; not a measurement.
{"formula": "Sc4Pt2Ag", "space_group": "R-3m", "property": "relaxed structure and formation energy", "method": {"name": "r²SCAN", "program": "dft", "known_error": "On alloys and other crystals with few anions or none in our tests, it missed measured formation enthalpies by 0.05 eV per atom and volumes by 1.5% on average. Its competing phases and elements may have used any of our builds. Put on one zero, their energies agreed within 0.13 meV per atom in nine of ten, but about one magnetic run in fifty ended in another state."}, "notes": ["A learned potential took the relaxation's first steps, and DFT finished it. No distortion of lower symmetry was looked for, except any that an order of spins or orbitals brings, so the crystal may be unstable against one.", "The values with spin–orbit coupling rest on a further run, with no atom moved. All the others leave it out.", "The hull is built from a list of measured and predicted phases of these elements, in the same method. Most of those were relaxed by a learned potential and then loosely by DFT, which in a few left the potential's cell as it was.", "In our tests the cohesive energies of 22 transition metals missed by 0.4 eV per atom on average, and a compound carries its elements' errors in proportion.", "The states at the Fermi level are averaged over about 0.1 eV.", "A label such as Sc1 counts that element's sites, in the structure's order.", "The formation energy is relative to hcp Sc (ferromagnetic in r²SCAN, unlike the real metal; the moments lower that metal by about 40 meV per Sc atom), fcc Pt and fcc Ag.", "Our list of phases has no other structure of this formula, so none was compared."], "structure": {"cell": {"a": 4.655, "c": 22.411}, "sites": [["Sc", "6c", 0, 0, 0.1292], ["Sc", "6c", 0, 0, 0.3806], ["Pt", "6c", 0, 0, 0.2514], ["Ag", "3a", 0, 0, 0]], "relaxed_in": "r²SCAN", "before_relaxation": {"source": "a calculated one from the Alexandria database", "space_group": "R-3m", "cell": {"a": 4.679, "c": 22.457}, "sites": [["Sc", "6c", 0, 0, 0.1295], ["Sc", "6c", 0, 0, 0.381], ["Pt", "6c", 0, 0, 0.2512], ["Ag", "3a", 0, 0, 0]]}}, "values": {"formation_energy_eV_per_atom": -0.881, "energy_above_hull_meV_per_atom": 44, "cohesive_energy_eV_per_atom": 5.22, "band_gap_eV": 0.0, "states_at_fermi_level_per_eV_per_atom": 0.72, "unenhanced_sommerfeld_coefficient_mJ_per_K2_per_mol_of_atoms": 1.71, "density_g_per_cm3": 8.03, "volume_Å3_per_atom": 20.02, "magnetic_order": "none", "formation_energy_with_spin_orbit_eV_per_atom": -0.883, "band_gap_with_spin_orbit_eV": 0.0, "states_at_fermi_level_with_spin_orbit_per_eV_per_atom": 0.71, "dimensions_of_bonding": 3, "is_polar": false, "nearest_neighbours_Å": {"Sc–Pt": 2.74, "Sc–Ag": 2.89}, "neighbours": {"Sc1": "4 Pt (1 at 2.74 and 3 at 2.89 Å), 1 Ag at 2.90 Å and 6 Sc (3 at 3.17 and 3 at 3.25 Å)", "Sc2": "4 Pt (3 at 2.80 and 1 at 2.90 Å), 3 Ag at 2.89 Å and 6 Sc (3 at 3.25 and 3 at 3.42 Å)", "Pt": "8 Sc at 2.74 to 2.90 Å and 3 Ag at 3.26 Å", "Ag": "8 Sc (6 at 2.89 and 2 at 2.90 Å) and 6 Pt at 3.26 Å"}, "lowest_mixture_of_other_formulas": [{"formula": "Sc2Pt", "space_group": "Pnma", "share_of_atoms": 0.429, "formation_energy_eV_per_atom": -1.047, "structure_is_from": "the Materials Project"}, {"formula": "Sc3Pt2", "space_group": "P-3m1", "share_of_atoms": 0.357, "formation_energy_eV_per_atom": -1.157, "structure_is_from": "OQMD"}, {"formula": "ScAg2", "space_group": "I4/mmm", "share_of_atoms": 0.214, "formation_energy_eV_per_atom": -0.292, "structure_is_from": "the Materials Project"}], "energy_above_that_mixture_meV_per_atom": 44}, "notes_on_the_results": {"notes": ["No lower state came from starting with parallel or opposed spins."]}, "run_times": {"relaxation_and_ground_state": ["The learned potential PET-MAD, first guess at the structure, which DFT may not use (7 atoms): 13 s on 4 vCPUs (AMD EPYC).", "r²SCAN single point, 11 runs: from 7 s (7 atoms, 256 k-points, light settings) to 26 s (14 atoms, 128 k-points, spin-polarised, light settings) on 4 vCPUs, summing to 2.8 min.", "r²SCAN relaxation (7 atoms, 256 k-points, 5 steps): 14 s on 4 vCPUs (AMD EPYC).", "r²SCAN single point with band energies (7 atoms, 392 k-points, bands at 154 k-points): 18 s on 4 vCPUs (AMD EPYC).", "r²SCAN single point with density of states (7 atoms, 196 k-points, 1,568-point k-mesh for the density of states): 13 s on 4 vCPUs (AMD EPYC).", "r²SCAN+SOC single point with density of states (7 atoms, 196 k-points, 1,568-point k-mesh for the density of states): 23 s on 16 vCPUs (AMD EPYC).", "Together these used 21 vCPU-minutes."]}}